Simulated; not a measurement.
{"formula": "Ag3VSe4", "space_group": "P-43m", "property": "band gap", "method": {"name": "HSE06, without phonons or spin–orbit coupling, but for the values that name the coupling", "program": "dft", "known_error": "In our tests on nine compounds of Cu with an early transition metal, HSE06 was usually too wide, by 0.3 eV on average, and in two such oxides of Ag it was within 0.25."}, "values": {"band_gap_eV": 1.57, "gap_type": "indirect", "valence_top_at": "R", "conduction_bottom_at": "X", "least_direct_gap_eV": 1.81, "least_direct_gap_at": "M", "band_gap_with_spin_orbit_eV": 1.55}, "structure": {"cell": {"a": 6.086}, "sites": [["Ag", "3c", 0, 0.5, 0.5], ["V", "1b", 0.5, 0.5, 0.5], ["Se", "4e", 0.2734, 0.2734, 0.2734]], "relaxed_in": "r²SCAN+rVV10", "starting_structure": "a calculated one, made by putting other elements into a structure from the Materials Project or the Crystallography Open Database and relaxing it with the learned potential PET-OMat"}, "ground_state": {"method": "r²SCAN+rVV10", "program": "dft", "energy_above_hull_meV_per_atom": 66, "band_gap_eV": 0.78, "magnetic_order": "none"}, "notes_on_the_results": {"notes": ["The gap with spin–orbit coupling is HSE06's, less the 0.02 eV that the coupling takes from the gap in r²SCAN on this structure.", "The remaining notes are on the crystal's structure and ground state.", "The crystal's relaxation began in space group Cmm2 with 8 atoms in the primitive cell, and ended within 0.03 Å of the higher symmetry of space group P-43m."]}, "run_times": {"this_property": ["HSE06 single point with band energies (8 atoms, 108 k-points, bands at 4 k-points): 55 s on 16 vCPUs (AMD EPYC).", "r²SCAN single point, 2 runs (8 atoms): 10 s (48 k-points) and 18 s (180 k-points) on 4 vCPUs (AMD EPYC).", "r²SCAN single point with band energies, 2 runs (8 atoms, 96 k-points): 26 s (bands at 56 k-points) and 41 s (bands at 113 k-points) on 4 vCPUs (AMD EPYC).", "r²SCAN+SOC single point with band energies (8 atoms, 96 k-points, with a search for the band edges over many further k-points): 48 s on 16 vCPUs (AMD EPYC).", "Together these used 34 vCPU-minutes.", "Of these, the runs added for a study of the band edges with spin–orbit coupling (methods run: r²SCAN, r²SCAN+SOC) used 19 vCPU-minutes.", "A calculation may also rest on runs that weren't added for it."]}}